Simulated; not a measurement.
{"formula": "ZnIn2S4", "space_group": "Fd-3m", "property": "surface energy and band edges", "of": {"face": "(2 1 1)", "termination": "half a plane of InS2, with ZnInS2 at 1.11 Å beneath it as cut"}, "method": {"name": "r²SCAN on a slab, with HSE06 for the band edges that are marked so", "program": "dft", "known_error": "In our tests on ten faces, ionisation energies were on average 0.4 eV off in HSE06 and 0.8 in r²SCAN, and up to 1.1 and 1.7 too low (MgO), and seven faces' affinities 0.3 and 0.4 eV off on average, and up to 0.9 and 1.2; the surface energy is untested."}, "notes": ["The band edges are the crystal's own, and leave out the face's states in the gap.", "The cut leaves half of one plane on each side, and a face that ends in a whole plane can have very different values.", "The cut breaks 13.0 In–S (2.62 Å) and 1.4 Zn–S (2.38 Å) bonds per nm², for the two new faces together.", "The slab is bare and stoichiometric. A learned potential (PET-OMat) chose its cut and starting positions, from which r²SCAN relaxed it, with its middle held. A reconstruction may have been missed.", "The remaining notes are on the crystal's structure and ground state.", "The gap in r²SCAN is typically 20 to 30% too narrow, by our tests."], "caution": "Some of these results are doubtful; see the notes after them.", "structure": {"origin_choice": 2, "cell": {"a": 10.641}, "sites": [["Zn", "8a", 0.125, 0.125, 0.125], ["In", "16d", 0.5, 0.5, 0.5], ["S", "32e", 0.254, 0.254, 0.254]], "relaxed_in": "r²SCAN", "starting_structure": "a calculated one from the Materials Project", "slab": {"atoms": 112, "thickness_A": 17.4, "surface_cell": {"a": 7.52, "b": 18.43, "gamma": 90.0}}}, "values": {"surface_energy_J_per_m2": 0.52, "ionisation_energy_eV": 7.38, "electron_affinity_eV": 5.51, "ionisation_energy_hse06_eV": 7.77, "electron_affinity_hse06_eV": 5.41, "gap_at_face_eV": 0.29, "filled_surface_states_above_valence_top_eV": 1.58, "tensile_surface_stress_averaged_over_directions_N_per_m": -1.1, "outer_atoms_move_out_from_slab_middle_A": {"In": -1.93, "S": 0.37}}, "ground_state": {"method": "r²SCAN", "program": "dft", "energy_above_hull_meV_per_atom": 0, "magnetic_order": "none"}, "notes_on_the_results": {"notes": ["Relaxing forms new In–S bonds of 2.42 Å in place of severed ones.", "It moves In atoms by up to 2.4 Å, so the values are of a face that has rearranged, and may no longer end as it was cut."]}, "run_times": {"this_property": ["The learned potential PET-OMat, first guess at the structure, which DFT may not use (14 atoms): 8 s on 4 vCPUs (Intel Xeon).", "The learned potential PET-OMat, screening and relaxations of candidate slabs, 3 runs (at most 128 atoms): from 73 s (1 face) to 7.2 min (8 faces) on 16 vCPUs (AMD EPYC), summing to 11 min.", "r²SCAN relaxation in a fixed cell, 6 runs (cell with vacuum): from 42 s (56 atoms, 6 k-points, 5 steps) to 2.5 min (112 atoms, 6 k-points, 6 steps) on 16 vCPUs (AMD EPYC), summing to 9.4 min.", "r²SCAN single point, 10 runs: from 23 s (70 atoms, 3 k-points, cell with vacuum) to 4.6 min (84 atoms, 32 k-points, cell with vacuum) on 16 vCPUs (AMD EPYC), summing to 15 min.", "r²SCAN single point, 4 runs: from 17 s (14 atoms, 128 k-points) to 46 s (56 atoms, 2 k-points, cell with vacuum) on 4 vCPUs (AMD EPYC), summing to 1.9 min.", "r²SCAN single point with band energies, 3 runs (cell with vacuum): from 2.5 min (84 atoms, 6 k-points, bands at 14 k-points) to 4.8 min (112 atoms, 8 k-points, bands at 10 k-points) on 16 vCPUs (AMD EPYC), summing to 9.9 min.", "r²SCAN single point with band energies (14 atoms, 3×3×3 k-mesh, bands at 1 k-point): 7 s on 4 vCPUs (AMD EPYC).", "HSE06 single point with band energies (14 atoms, 3×3×3 k-mesh, bands at 1 k-point): 16 s on 16 vCPUs (AMD EPYC).", "HSE06 single point, 2 runs (cell with vacuum): 11 min (56 atoms, 2 k-points) and 49 min (70 atoms, 3 k-points) on 16 vCPUs (AMD EPYC).", "Together these used 28 vCPU-hours.", "These runs were for 3 cuts of its faces together."]}}